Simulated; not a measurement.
{"formula": "Sr2Rh3PdBi4", "space_group": "P-4m2", "property": "Bader charges", "method": {"name": "r²SCAN+rVV10, with Bader's analysis of the density", "program": "our DFT code", "known_error": "In our tests on over 100 crystals, our DFT code's and VASP's mean charges of an element differed by 0.01 e in the median, and by about 0.3 e at most, in perchlorates, where our DFT code's match a calculation with all the electrons."}, "notes": ["Sites are numbered by element in the order of the structure's list, and are given only where an element's atoms differ by 0.05 e or more.", "A Bader charge is not an oxidation state: in a salt it's usually smaller, and in an alloy it also counts how the atoms share the space.", "Our own script averages the atoms' charges, and gives any maximum of the density on a bond between two like atoms of a non-metal or metalloid to those atoms.", "Electrons between the atoms, as in an electride, count as an atom's unless the density has a maximum there.", "The values leave out spin–orbit coupling."], "structure": {"cell": {"a": 4.79, "c": 10.507}, "sites": [["Sr", "2g", 0, 0.5, 0.2446], ["Rh", "1a", 0, 0, 0], ["Rh", "2g", 0, 0.5, 0.6228], ["Pd", "1b", 0.5, 0.5, 0], ["Bi", "1c", 0.5, 0.5, 0.5], ["Bi", "1d", 0, 0, 0.5], ["Bi", "2g", 0, 0.5, 0.8752]], "relaxed_in": "r²SCAN+rVV10", "starting_structure": "a calculated one from the Alexandria database"}, "values": {"mean_charges_e": {"Sr": 1.42, "Rh": -0.78, "Pd": -0.58, "Bi": 0.02}, "charges_of_unlike_sites_e": {"Rh1": -0.67, "Rh2": -0.83, "Bi1": 0.04, "Bi2": 0.04, "Bi3": -0.01}, "mean_basin_volumes_Å3": {"Sr": 19.9, "Rh": 23.6, "Pd": 22.6, "Bi": 27.0}}, "ground_state": {"method": "r²SCAN+rVV10", "program": "our DFT code", "energy_above_hull_meV_per_atom": 32, "magnetic_order": "none"}, "repeats": [{"of": "Bader's analysis", "report": ["The program critic2 divided VASP's r²SCAN+rVV10 density of our DFT code's structure among the atoms by Bader's method.", "Bader charges, in e, as each element's mean: Sr +1.42, Rh −0.78, Pd −0.59 and Bi +0.03.", "Where an element's atoms differ, their charges by site are: Rh1 −0.67, Rh2 −0.84, Bi1 +0.05, Bi2 +0.05 and Bi3 +0.00."]}], "run_times": {"this_property": ["Our DFT code, r²SCAN+rVV10 single point with Bader charges (10 atoms, 384 k-points): 55 s on 4 vCPUs (AMD EPYC)."]}}